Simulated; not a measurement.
{"formula": "C22H26CdCl2N6O12", "space_group": "P-1", "property": "effective masses", "method": {"name": "r²SCAN+rVV10 without spin–orbit coupling or phonons, as the bare bands' conductivity masses, averaged over each edge's carriers at 300 K", "program": "The DFT code and BoltzTraP2 26.3.1"}, "notes": ["A carrier's mass is the harmonic mean over directions.", "The distance to the next band is the least at one k-point, among the states within 0.1 eV of the edge.", "A density-of-states mass gives the effective density of states at 300 K, and can lie under the conductivity mass where a band isn't parabolic.", "Values are capped at 50 mₑ. A heavier mass is only rough, and the interpolation's noise can make it far too light.", "Coordinates of k are in the reciprocal axes of the conventional cell.", "The remaining notes are on the crystal's structure and ground state.", "In a crystal of molecules, the gap in r²SCAN+rVV10 was typically 35 to 45% narrower than by G₀W₀ in our tests."], "values": {"electron_mass_mₑ": 19, "electron_masses_by_direction_mₑ": {"at 8° from a": 7.7, "at 3° from b": 49, "at 2° from the normal to the ab plane": "over 50"}, "electron_density_of_states_mass_mₑ": 9.8, "effective_density_of_conduction_states_at_300_K_per_cm3": 7.7e+20, "conduction_bottom_at": "zone-boundary point k = (0, 0, 0.5)", "distance_to_the_next_conduction_band_eV": 0.17, "hole_mass_mₑ": 18, "hole_masses_by_direction_mₑ": {"at 19° from [1−10]": 8.9, "at 19° from [110]": 21, "at 2° from the normal to the ab plane": "over 50"}, "hole_density_of_states_mass_mₑ": 13, "effective_density_of_valence_states_at_300_K_per_cm3": 1.2e+21, "valence_top_at": "near k = (0.28, −0.37, 0.03)", "distance_to_the_next_valence_band_eV": 0.01}, "structure": {"cell": {"a": 7.747, "b": 7.715, "c": 11.323, "alpha": 84.46, "beta": 78.94, "gamma": 79.59}, "sites": [["N", "2i", 0.0794, 0.0744, 0.7979], ["N", "2i", 0.2955, 0.4936, 0.8273], ["N", "2i", 0.4667, 0.7466, 0.2125], ["H", "2i", 0.0731, 0.333, 0.051], ["H", "2i", 0.0895, 0.6332, 0.4058], ["H", "2i", 0.1065, 0.6969, 0.1853], ["H", "2i", 0.1337, 0.6298, 0.926], ["H", "2i", 0.1207, 0.1639, 0.4536], ["H", "2i", 0.1617, 0.5957, 0.6882], ["H", "2i", 0.2719, 0.8539, 0.7651], ["H", "2i", 0.2758, 0.9573, 0.3556], ["H", "2i", 0.3393, 0.9021, 0.1011], ["H", "2i", 0.3571, 0.3949, 0.5382], ["H", "2i", 0.3946, 0.9101, 0.9611], ["H", "2i", 0.4357, 0.7737, 0.5735], ["H", "2i", 0.4461, 0.3659, 0.9508], ["Cd", "1a", 0, 0, 0], ["C", "2i", 0.0067, 0.749, 0.3725], ["C", "2i", 0.0183, 0.7837, 0.2488], ["C", "2i", 0.1103, 0.1378, 0.5501], ["C", "2i", 0.1946, 0.9664, 0.7234], ["C", "2i", 0.2178, 0.9921, 0.5978], ["C", "2i", 0.2715, 0.4986, 0.7128], ["C", "2i", 0.3485, 0.8682, 0.5245], ["C", "2i", 0.3637, 0.8642, 0.4042], ["C", "2i", 0.3788, 0.3871, 0.6304], ["C", "2i", 0.4265, 0.3707, 0.8582], ["C", "2i", 0.4873, 0.7386, 0.3289], ["O", "2i", 0.0284, 0.7019, 0.9735], ["O", "2i", 0.1446, 0.1975, 0.2572], ["O", "2i", 0.2496, 0.4251, 0.1238], ["O", "2i", 0.3002, 0.9543, 0.0259], ["O", "2i", 0.3097, 0.3884, 0.3233], ["O", "2i", 0.4546, 0.1792, 0.1824], ["Cl", "2i", 0.2897, 0.2975, 0.222]], "relaxed_in": "r²SCAN+rVV10", "starting_structure": "a measured one from the Crystallography Open Database"}, "ground_state": {"method": "r²SCAN+rVV10", "program": "dft", "energy_above_hull_meV_per_atom": 456, "magnetic_order": "none"}, "notes_on_the_results": {"notes": ["Electrons, whose edge lies at the zone-boundary point k = (0, 0, 0.5): 7.69 mₑ at 8° from a, 49.4 at 3° from b and 110 at 2° from the normal to the ab plane, with a harmonic mean of 18.8. Their density-of-states mass, with all bands and valleys, is 9.82 mₑ. At the edge's own wavevector, the next band lies 0.21 eV higher. Among the states within 0.1 eV of the edge, that vertical distance falls to about 0.17 eV.", "Holes, whose edge lies at a point near k = (0.28, −0.37, 0.03): 8.90 mₑ at 19° from [1−10], 20.9 at 19° from [110] and 190 at 2° from the normal to the ab plane, with a harmonic mean of 18.1. Their density-of-states mass, with all bands and valleys, is 13.4 mₑ. At the edge's own wavevector, the next band lies 0.17 eV lower. Among the states within 0.1 eV of the edge, that vertical distance falls to about 0.01 eV.", "The remaining notes are on the crystal's structure and ground state.", "Its volume ends 9% smaller and its cell's b ends 7% shorter than in the measured structure from which it began. The calculation leaves out thermal and zero-point expansion."], "on_the_method": {"known_error": "We have no test on crystals of molecules or on bands as narrow as its electrons' and holes', whose masses depend strongly on the functional, and whose real carriers often hop as small polarons."}}, "run_times": {"this_property": ["r²SCAN+rVV10 single point with band energies, 6 runs (69 atoms, 18 k-points): from 13 s (bands at 2 k-points) to 62 s (bands at 320 k-points) on 16 vCPUs, summing to 4.3 min.", "BoltzTraP2, band interpolation and Boltzmann transport (69 atoms, 4 bands, 496 irreducible k-points): 4 s on 4 vCPUs (Intel Xeon).", "Together these used 69 vCPU-minutes."]}}